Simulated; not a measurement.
{"formula": "CaHfO3", "space_group": "Pnma", "property": "electronic permittivity and Born charges", "method": {"name": "HSE06 perturbation theory, with the ions held, on the structure from r²SCAN", "program": "dft", "known_error": "In our tests of HSE06 on 19 crystals without moments, the electronic permittivity was typically 2% from the measured one, and at worst 35% too low."}, "notes": ["The indices and the reflectance, at normal incidence, hold well below the gap and above the vibrations, and the polarisability is by Clausius and Mossotti's relation. A single permittivity is a mean over directions, and the single index and the reflectance follow from the mean electronic permittivity. The principal indices are listed lowest first, and the birefringence is their spread.", "Tensors have x along a and y in the plane of a and b, and a Born tensor is that of the atom at its site's listed position, with a row for each direction of the field. An element's sites are numbered in the structure's order.", "The structure's stability wasn't tested in HSE06.", "The values leave out spin–orbit coupling.", "The remaining notes are on the crystal's structure and ground state.", "The gap in r²SCAN is typically 20 to 30% too narrow, by our tests."], "structure": {"cell": {"a": 5.734, "b": 7.969, "c": 5.556}, "sites": [["Ca", "4c", 0.0501, 0.25, 0.4873], ["Hf", "4a", 0, 0, 0], ["O", "4c", 0.4618, 0.25, 0.6038], ["O", "8d", 0.2011, 0.5548, 0.6985]], "relaxed_in": "r²SCAN", "starting_structure": "a calculated one from the Materials Project"}, "values": {"electronic_permittivity": 3.86, "refractive_index": 1.96, "principal_refractive_indices": [1.957, 1.967, 1.97], "birefringence": 0.014, "reflectance_below_the_gap": 0.106, "electronic_polarisability_Å3_per_formula_unit": 7.4, "electronic_permittivity_tensor": [[3.88, 0, 0], [0, 3.83, 0], [0, 0, 3.87]], "born_charges_e": [{"site": "Ca", "mean": 2.4, "tensor": [[2.4, 0, 0.15], [0, 2.36, 0], [0.11, 0, 2.45]]}, {"site": "Hf", "mean": 5.42, "tensor": [[5.49, -0.09, -0.21], [-0.23, 5.38, -0.34], [0.35, 0.5, 5.41]]}, {"site": "O1", "mean": -2.61, "tensor": [[-1.75, 0, -0.13], [0, -4.06, 0], [-0.03, 0, -2.01]]}, {"site": "O2", "mean": -2.61, "tensor": [[-3.07, 0.11, 1.14], [0.11, -1.84, 0.02], [1.11, 0.02, -2.92]]}]}, "ground_state": {"method": "r²SCAN", "program": "dft", "energy_above_hull_meV_per_atom": 0, "magnetic_order": "none"}, "notes_on_the_results": {"notes": ["The field's k-mesh was a little too coarse. So the response is corrected by two thirds of the change that r²SCAN shows from that mesh to a converged one, since HSE06's electronic permittivity changed by about that share in our tests. Uncorrected, its mean is 3.85."]}, "run_times": {"this_property": ["HSE06 single point (20 atoms, 18 k-points): 45 s on 16 vCPUs (AMD EPYC).", "HSE06 DFPT permittivity and Born charges with their ground state (20 atoms, 18 k-points): 14 min on 16 vCPUs (AMD EPYC).", "r²SCAN DFPT permittivity and Born charges with their ground state, 2 runs (20 atoms): 61 s (18 k-points) and 1.7 min (36 k-points, 144-point k-mesh for the field's response in a reduced basis) on 16 vCPUs.", "Together these used 4.8 vCPU-hours."]}}